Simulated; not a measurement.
{"formula": "Ba3Mn2O8", "space_group": "R-3m", "property": "electric field gradients and quadrupole couplings", "method": {"name": "r²SCAN+U (U = 1.7 eV on Mn)", "program": "dft", "known_error": "In our tests on 74 crystals, none a known magnet or with a U, 83 quadrupole couplings lay typically 10% from the measured ones, but small ones can be far off, and in four salts with nearly degenerate d orbitals Fe's Mössbauer splittings were mostly 1.6 to 3 times too large."}, "notes": ["The gradients are for atoms at rest. Vzz is the tensor's principal value of largest size. A coupling is the size of eQVzz/h, for the isotope's tabulated quadrupole moment Q (Stone, IAEA, INDC(NDS)-0833, 2021). A site's number counts its element's sites in the structure's order.", "The gradients are those of the magnetic state, whose order, uneven filling of the orbitals or slight distortion can give a site a gradient or an asymmetry that the structure's symmetry forbids. Where it makes a site's atoms differ, the largest is given. An NQR line leaves out the hyperfine field of that order, which would split it.", "The remaining notes are on the crystal's structure and ground state.", "In our tests on oxides, the gap in r²SCAN with a U missed measured ones by 0.5 eV on average, and was about as often too wide as too narrow.", "r²SCAN+U can choose the wrong magnetic order, or give one to a crystal that really has none."], "caution": "The crystal's structure or ground state is in some doubt; see the notes after the results.", "values": {"sites": {"Ba1": {"Vzz_1e21_V_per_m2": -19.4, "asymmetry": 0.0, "isotope": "137Ba", "quadrupole_coupling_size_MHz": 111, "highest_NQR_line_MHz": 55.4}, "Ba2": {"Vzz_1e21_V_per_m2": -4.29, "asymmetry": 0.0, "isotope": "137Ba", "quadrupole_coupling_size_MHz": 24.5, "highest_NQR_line_MHz": 12.2}, "Mn": {"Vzz_1e21_V_per_m2": 0.67, "asymmetry": 0.0, "Vzz_axis": "along c (towards a neighbouring O)", "isotope": "55Mn", "quadrupole_coupling_size_MHz": 5.36, "highest_NQR_line_MHz": 1.61}, "O1": {"Vzz_1e21_V_per_m2": 6.95, "asymmetry": 0.0, "isotope": "17O", "quadrupole_coupling_size_MHz": 4.3, "highest_NQR_line_MHz": 1.29}, "O2": {"Vzz_1e21_V_per_m2": 7.45, "asymmetry": 0.21, "isotope": "17O", "quadrupole_coupling_size_MHz": 4.61, "highest_NQR_line_MHz": 1.37}}}, "structure": {"cell": {"a": 5.718, "c": 21.439}, "sites": [["Ba", "3a", 0, 0, 0], ["Ba", "6c", 0, 0, 0.2069], ["Mn", "6c", 0, 0, 0.4071], ["O", "6c", 0, 0, 0.329], ["O", "18h", 0.1608, 0.8392, 0.5657]], "relaxed_in": "r²SCAN+U (U = 1.7 eV on Mn)", "starting_structure": "a measured one from the Crystallography Open Database"}, "ground_state": {"method": "r²SCAN+U", "program": "dft", "energy_above_hull_meV_per_atom": 0, "magnetic_order": "antiferromagnetic"}, "notes_on_the_results": {"notes": ["By Löwdin's projections, Mn's d orbitals hold 5.10 electrons, and dxy + dx²−y² − (dxz + dyz)/2 − dz² is +0.05, with z along the axis of Vzz. These counts move charge from anions to cations, so they compare only between sites with like neighbours, and to about 0.03 electron. A positive imbalance makes Vzz more positive, but uneven p orbitals, which aren't counted, often outweigh it.", "The remaining notes are on the crystal's structure and ground state.", "The electrons with a U may settle in several states, and this is the lowest that a search found in this cell."]}, "run_times": {"this_property": ["r²SCAN+U single point with electric field gradients (13 atoms, 196 k-points, spin-polarised): 28 s on 4 vCPUs (AMD EPYC).", "r²SCAN+U single point (13 atoms, 196 k-points, spin-polarised): 29 s on 4 vCPUs (AMD EPYC).", "Together these used 3.8 vCPU-minutes."]}}